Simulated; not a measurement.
{"formula": "Ba2YInS5", "space_group": "Cmc2_1", "property": "electronic permittivity and Born charges", "method": {"name": "HSE06 perturbation theory, with the ions held, on the structure from r²SCAN+rVV10", "program": "dft", "known_error": "In our tests of HSE06 on 19 crystals without moments, the electronic permittivity was typically 2% from the measured one, and at worst 35% too low."}, "notes": ["The indices and the reflectance, at normal incidence, hold well below the gap and above the vibrations, and the polarisability is by Clausius and Mossotti's relation. A single permittivity is a mean over directions, and the single index and the reflectance follow from the mean electronic permittivity. The principal indices are listed lowest first, and the birefringence is their spread.", "Tensors have x along a and y in the plane of a and b, and a Born tensor is that of the atom at its site's listed position, with a row for each direction of the field. An element's sites are numbered in the structure's order.", "The structure's stability wasn't tested in HSE06.", "The remaining notes are on the crystal's structure and ground state.", "The gap in r²SCAN+rVV10 is typically 20 to 30% too narrow, by our tests."], "caution": "Some of these results are doubtful; see the notes after them.", "values": {"electronic_permittivity": 5.15, "refractive_index": 2.27, "principal_refractive_indices": [2.246, 2.255, 2.303], "birefringence": 0.058, "reflectance_below_the_gap": 0.151, "electronic_polarisability_Å3_per_formula_unit": 33.0, "electronic_permittivity_tensor": [[5.31, 0, 0], [0, 5.09, 0], [0, 0, 5.04]], "born_charges_e": [{"site": "Ba1", "mean": 2.66, "tensor": [[2.47, 0, 0], [0, 2.65, 0.32], [0, 0.33, 2.87]]}, {"site": "Ba2", "mean": 2.74, "tensor": [[2.68, 0, 0], [0, 2.7, -0.25], [0, 0.06, 2.84]]}, {"site": "Y", "mean": 3.48, "tensor": [[4.23, 0, 0], [0, 3.53, -0.19], [0, -0.2, 2.69]]}, {"site": "In", "mean": 2.83, "tensor": [[3.04, 0, 0], [0, 3.02, 0.08], [0, 0.16, 2.43]]}, {"site": "S1", "mean": -2.12, "tensor": [[-2.67, 0, 0], [0, -2.11, -0.11], [0, 0.04, -1.59]]}, {"site": "S2", "mean": -2.54, "tensor": [[-3.17, 0, 0], [0, -1.87, 0.05], [0, 0.05, -2.58]]}, {"site": "S3", "mean": -2.4, "tensor": [[-2.51, 0, 0], [0, -2.5, -0.01], [0, -0.1, -2.19]]}, {"site": "S4", "mean": -2.52, "tensor": [[-2.13, 0, 0], [0, -3.02, -0.06], [0, -0.14, -2.42]]}, {"site": "S5", "mean": -2.13, "tensor": [[-1.94, 0, 0], [0, -2.4, 0.02], [0, -0.01, -2.04]]}]}, "structure": {"cell": {"a": 4.12, "b": 17.97, "c": 12.887}, "sites": [["Ba", "4a", 0, 0.115, 0], ["Ba", "4a", 0, 0.1343, 0.3705], ["Y", "4a", 0, 0.2121, 0.6645], ["In", "4a", 0, 0.4518, 0.2411], ["S", "4a", 0, 0.0508, 0.6323], ["S", "4a", 0, 0.2893, 0.0269], ["S", "4a", 0, 0.3154, 0.3087], ["S", "4a", 0, 0.3581, 0.6821], ["S", "4a", 0, 0.4944, 0.9116]], "relaxed_in": "r²SCAN+rVV10", "starting_structure": "a calculated one from the Alexandria database"}, "ground_state": {"method": "r²SCAN+rVV10", "program": "dft", "energy_above_hull_meV_per_atom": 5, "magnetic_order": "none"}, "notes_on_the_results": {"notes": ["Those differ slightly, which adds to the error of any difference between the runs, and can by itself fail a check.", "The field's k-mesh was a little too coarse. So HSE06's response is corrected by two thirds of the change that r²SCAN shows from that mesh to a converged one, since HSE06's electronic permittivity changed by about that share in our tests. Uncorrected, the mean electronic permittivity is 5.04."]}, "run_times": {"this_property": ["HSE06 single point (18 atoms, 10 k-points): 24 s on 16 vCPUs (AMD EPYC).", "HSE06 DFPT permittivity and Born charges with their ground state (18 atoms, 10 k-points): 11 min on 32 vCPUs (AMD EPYC).", "r²SCAN DFPT permittivity and Born charges with their ground state (18 atoms, 10 k-points): 56 s on 16 vCPUs (AMD EPYC).", "r²SCAN DFPT permittivity and Born charges with their ground state (18 atoms, 40 k-points, further k-points of its own for the field's response): 37 s on 16 vCPUs (AMD EPYC).", "Together these used 6.6 vCPU-hours."]}}